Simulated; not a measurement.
{"formula": "C8H9NO6", "space_group": "Pc", "property": "electric field gradients and quadrupole couplings", "method": {"name": "r²SCAN+rVV10", "program": "dft", "known_error": "In our tests on 74 crystals, 83 quadrupole couplings of various elements lay typically 10% from the measured ones, and within 25% four times in five, though small ones can be far off."}, "notes": ["The gradients are for atoms at rest. Vzz is the tensor's principal value of largest size. A coupling is the size of eQVzz/h, for the isotope's tabulated quadrupole moment Q (Stone, IAEA, INDC(NDS)-0833, 2021). A site's number counts its element's sites in the structure's order.", "Our tests had no ²H, and no ¹⁴N in a molecule. Where water or a CH₃, NH₃ or NH₄ group turns, a measured coupling is an average, and can be far smaller.", "The remaining notes are on the crystal's structure and ground state.", "In a crystal of molecules, the gap in r²SCAN+rVV10 was typically 35 to 45% narrower than by G₀W₀ in our tests."], "caution": "Some of these results are doubtful; see the notes after them.", "structure": {"cell": {"a": 5.689, "b": 5.157, "c": 15.403, "beta": 95.73}, "sites": [["C", "2a", 0, 0.0064, 0], ["C", "2a", 0.0631, 0.2896, 0.3847], ["C", "2a", 0.1311, 0.065, 0.4319], ["C", "2a", 0.2485, 0.373, 0.6751], ["C", "2a", 0.4978, 0.3075, 0.7149], ["C", "2a", 0.5329, 0.012, 0.7162], ["C", "2a", 0.7439, 0.3515, 0.473], ["C", "2a", 0.8704, 0.4315, 0.4059], ["H", "2a", 0.0435, 0.1743, 0.0409], ["H", "2a", 0.1629, 0.3518, 0.3323], ["H", "2a", 0.3794, 0.0142, 0.8609], ["H", "2a", 0.5101, 0.3777, 0.7823], ["H", "2a", 0.592, 0.4513, 0.494], ["H", "2a", 0.6394, 0.3852, 0.1613], ["H", "2a", 0.7225, 0.077, 0.5691], ["H", "2a", 0.8204, 0.3926, 0.8705], ["H", "2a", 0.9235, 0.3451, 0.6979], ["O", "2a", 0.087, 0.2889, 0.7241], ["O", "2a", 0.2098, 0.4908, 0.607], ["O", "2a", 0.3144, 0.0809, 0.9156], ["O", "2a", 0.4716, 0.1142, 0.2793], ["O", "2a", 0.621, 0.0851, 0.1516], ["O", "2a", 0.6665, 0.4211, 0.6668], ["N", "2a", 0.8138, 0.1365, 0.5169]], "relaxed_in": "r²SCAN+rVV10", "starting_structure": "a measured one from the Crystallography Open Database"}, "values": {"sites": {"C1": {"Vzz_1e21_V_per_m2": -2.7, "asymmetry": 0.53}, "C2": {"Vzz_1e21_V_per_m2": 3.25, "asymmetry": 0.2}, "C3": {"Vzz_1e21_V_per_m2": -3.13, "asymmetry": 0.42}, "C4": {"Vzz_1e21_V_per_m2": 3.63, "asymmetry": 0.77}, "C5": {"Vzz_1e21_V_per_m2": 3.12, "asymmetry": 0.16}, "C6": {"Vzz_1e21_V_per_m2": 3.63, "asymmetry": 0.21}, "C7": {"Vzz_1e21_V_per_m2": -2.85, "asymmetry": 0.47}, "C8": {"Vzz_1e21_V_per_m2": 3.03, "asymmetry": 0.05}, "H1": {"Vzz_1e21_V_per_m2": 2.64, "asymmetry": 0.09, "isotope": "2H", "quadrupole_coupling_size_MHz": 0.183, "highest_NQR_line_MHz": 0.141}, "H2": {"Vzz_1e21_V_per_m2": 2.84, "asymmetry": 0.05, "isotope": "2H", "quadrupole_coupling_size_MHz": 0.196, "highest_NQR_line_MHz": 0.149}, "H3": {"Vzz_1e21_V_per_m2": 2.18, "asymmetry": 0.22, "isotope": "2H", "quadrupole_coupling_size_MHz": 0.151, "highest_NQR_line_MHz": 0.122}, "H4": {"Vzz_1e21_V_per_m2": 2.62, "asymmetry": 0.07, "isotope": "2H", "quadrupole_coupling_size_MHz": 0.181, "highest_NQR_line_MHz": 0.139}, "H5": {"Vzz_1e21_V_per_m2": 2.77, "asymmetry": 0.09, "isotope": "2H", "quadrupole_coupling_size_MHz": 0.191, "highest_NQR_line_MHz": 0.148}, "H6": {"Vzz_1e21_V_per_m2": 2.25, "asymmetry": 0.22, "isotope": "2H", "quadrupole_coupling_size_MHz": 0.156, "highest_NQR_line_MHz": 0.126}, "H7": {"Vzz_1e21_V_per_m2": 2.18, "asymmetry": 0.17, "isotope": "2H", "quadrupole_coupling_size_MHz": 0.151, "highest_NQR_line_MHz": 0.12}, "H8": {"Vzz_1e21_V_per_m2": 2.92, "asymmetry": 0.05, "isotope": "2H", "quadrupole_coupling_size_MHz": 0.202, "highest_NQR_line_MHz": 0.153}, "H9": {"Vzz_1e21_V_per_m2": 2.13, "asymmetry": 0.17, "isotope": "2H", "quadrupole_coupling_size_MHz": 0.147, "highest_NQR_line_MHz": 0.116}, "O1": {"Vzz_1e21_V_per_m2": 12.4, "asymmetry": 0.2, "isotope": "17O", "quadrupole_coupling_size_MHz": 7.66, "highest_NQR_line_MHz": 2.28}, "O2": {"Vzz_1e21_V_per_m2": -14.5, "asymmetry": 0.03, "isotope": "17O", "quadrupole_coupling_size_MHz": 8.95, "highest_NQR_line_MHz": 2.69}, "O3": {"Vzz_1e21_V_per_m2": 14.6, "asymmetry": 0.47, "isotope": "17O", "quadrupole_coupling_size_MHz": 9.01, "highest_NQR_line_MHz": 2.6}, "O4": {"Vzz_1e21_V_per_m2": -12.1, "asymmetry": 0.58, "isotope": "17O", "quadrupole_coupling_size_MHz": 7.49, "highest_NQR_line_MHz": 2.12}, "O5": {"Vzz_1e21_V_per_m2": -10.6, "asymmetry": 0.84, "isotope": "17O", "quadrupole_coupling_size_MHz": 6.55, "highest_NQR_line_MHz": 1.78}, "O6": {"Vzz_1e21_V_per_m2": 15.6, "asymmetry": 0.91, "isotope": "17O", "quadrupole_coupling_size_MHz": 9.65, "highest_NQR_line_MHz": 2.59}, "N": {"Vzz_1e21_V_per_m2": 2.03, "asymmetry": 0.92, "Vzz_axis": "at 89° to the line to its nearest atom, an H", "isotope": "14N", "quadrupole_coupling_size_MHz": 1.0, "highest_NQR_line_MHz": 0.982}}}, "ground_state": {"method": "r²SCAN+rVV10", "program": "dft", "energy_above_hull_meV_per_atom": 186, "magnetic_order": "none"}, "notes_on_the_results": {"notes": ["By Löwdin's projections, N's p orbital along the axis of Vzz holds 1.19 electrons, and the two across it 1.35 each on average. These counts move charge from anions to cations, so they compare only between sites with like neighbours, and to about 0.03 electron. In our tests an imbalance of under 0.2 electron followed the gradient poorly.", "Where the asymmetry is near 1, Vzz's sign and axis say little.", "The remaining notes are on the crystal's structure and ground state.", "Its volume ends 8% smaller than in the measured structure from which it began. The calculation leaves out thermal and zero-point expansion."]}, "run_times": {"this_property": ["r²SCAN+rVV10 single point with electric field gradients (48 atoms, 105 k-points): 27 s on 16 vCPUs (Intel Xeon).", "r²SCAN+rVV10 single point (48 atoms, 105 k-points): 29 s on 16 vCPUs (AMD EPYC).", "Together these used 15 vCPU-minutes."]}}